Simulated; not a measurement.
{"formula": "Mg2ZnAs2", "space_group": "P3m1", "property": "Pockels effect", "method": {"name": "r²SCAN perturbation theory for χ⁽²⁾, the Raman tensors, the Born charges and the vibrations at Γ, in a clamped cell at 0 K and at low optical frequency", "program": "The DFT code, with our own scripts for combining those by Veithen, Gonze and Ghosez's formula", "known_error": "In our tests on three crystals whose gaps in r²SCAN are under 1.5 eV, CdSe's r was 0.9 times the measured one, GaAs's 1.4 times, and CuCl's had the wrong sign."}, "notes": ["r is in Voigt's notation, with x along a and z along c. Symmetry gives the entries that aren't listed, and all change sign in the inverted crystal.", "Each largest value is over all polarisations of the light and directions of the field. The field's sense, which isn't given, is the one that makes r positive, and its parts' signs follow that.", "A field E changes the refractive index n by −n³rE/2."], "structure": {"cell": {"a": 4.142, "c": 6.735}, "sites": [["Mg", "1a", 0, 0, 0], ["Mg", "1b", "1/3", "2/3", 0.3626], ["Zn", "1c", "2/3", "1/3", 0.7362], ["As", "1a", 0, 0, 0.6083], ["As", "1c", "2/3", "1/3", 0.1384]], "relaxed_in": "r²SCAN", "starting_structure": "a calculated one from the Materials Project"}, "values": {"largest_r_pm_per_V": 1.34, "largest_n3r_pm_per_V": 49.9, "largest_n3r_over_the_permittivity_along_the_field_pm_per_V": 1.85, "of_the_largest_r": {"light_polarised": "along c", "field": "along c", "electrons_part_pm_per_V": 0.92, "ions_part_pm_per_V": 0.42, "clamped_permittivity_along_the_field": 27.0, "vibrations_that_give_most": [{"frequency_cm-1": 203, "part_pm_per_V": 1.74, "kinetic_energy": "79% on Mg, 11% on As and 10% on Zn"}, {"frequency_cm-1": 172, "part_pm_per_V": -0.71, "kinetic_energy": "94% on As"}, {"frequency_cm-1": 128, "part_pm_per_V": -0.61, "kinetic_energy": "63% on Zn and 32% on As"}]}, "r_pm_per_V": {"r33": -1.34, "r22": -1.06, "r51": -0.58, "r13": 0.01}, "electrons_parts_pm_per_V": {"r33": -0.92, "r22": -0.38, "r51": -0.09, "r13": -0.09}, "ions_parts_pm_per_V": {"r33": -0.42, "r22": -0.68, "r51": -0.49, "r13": 0.1}, "refractive_indices_for_light_polarised": {"across c": 3.266, "along c": 3.339}}, "ground_state": {"method": "r²SCAN", "program": "dft", "energy_above_hull_meV_per_atom": 9, "magnetic_order": "none"}, "notes_on_the_results": {"notes": ["The electrons' response keeps r²SCAN's own gap, which is about 1.2 eV on its k-mesh, though a mesh can miss the band edges. The cell is clamped, as above its acoustic resonances, so the part that a piezoelectric strain adds is left out.", "The product n³r is largest for about the same light and field as r.", "The ratio of n³r to the clamped permittivity along the field is largest for about the same light and field as r.", "The remaining notes are on the crystal's structure and ground state.", "At its size, the gap in r²SCAN is typically 20 to 40% too narrow, by our tests, and can be under half the real one."]}, "run_times": {"this_property": ["r²SCAN DFPT Raman tensors and χ⁽²⁾ with their ground state (5 atoms, 144 k-points, 1,352-point k-mesh for the density and further k-points of its own for the field's response): 2.5 min on 16 vCPUs (AMD EPYC).", "r²SCAN DFPT Γ-point phonons, permittivity and Born charges with their ground state (5 atoms, 288 k-points, 1,536-point k-mesh for the density and further k-points of its own for the field's response): 1.7 min on 4 vCPUs (AMD EPYC).", "Together these used 48 vCPU-minutes."]}}